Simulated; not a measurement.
{"formula": "Sc2Mg3", "space_group": "P4/mmm", "property": "magnetic moments under pressure", "method": {"name": "r²SCAN, from cells of slightly less and more volume with the shape and atoms relaxed, at 0 K", "program": "dft", "known_error": "In our tests of r²SCAN on three strongly magnetic metals, the net moment's fall with pressure was within 12% of the measured one in two of them, but three times too small in YFe₂, and in 29 crystals whose d ln m/d ln V was 1 or more, another meta-GGA found no magnetic order in half, and typically differed by a factor of two in the rest."}, "caution": "The crystal's structure or ground state is in some doubt; see the notes after the results.", "values": {"log_moment_slope_with_log_volume": 0.79, "hydrostatic_bulk_modulus_GPa": 48.7}, "structure": {"cell": {"a": 3.564, "c": 18.193}, "sites": [["Sc", "2g", 0, 0, 0.2027], ["Sc", "2g", 0, 0, 0.3991], ["Mg", "1a", 0, 0, 0], ["Mg", "1d", 0.5, 0.5, 0.5], ["Mg", "2h", 0.5, 0.5, 0.0987], ["Mg", "2h", 0.5, 0.5, 0.3009]], "relaxed_in": "r²SCAN", "starting_structure": "a guess, made by putting other elements into another crystal's structure, and relaxing or resizing it with learned potentials"}, "ground_state": {"method": "r²SCAN", "program": "dft", "energy_above_hull_meV_per_atom": 1, "magnetic_order": "antiferromagnetic"}, "notes_on_the_results": {"notes": ["With 2% less and more volume (steps of 0.02 in ln V), and the shape and atoms relaxed, in the same magnetic order, the pressure changes by +1.01 and −0.94 GPa, which is a bulk modulus of 48.7 GPa. Each 1% of volume changes a by 0.31% and c by 0.37%.", "The integral of the spin density's size, which is 0.18 μB per atom, changes by −1.53% when squeezed and by +1.62% when stretched, so d ln m/d ln V is 0.79.", "The remaining notes are on the crystal's structure and ground state.", "DFT often gives a metal weak moments that the real one lacks, so this one's may not be real."]}, "run_times": {"this_property": ["r²SCAN relaxation in a fixed cell, 5 runs (20 atoms, 196 k-points, spin-polarised): from 18 s (1 step) to 72 s (3 steps) on 16 vCPUs, summing to 3.8 min."]}}